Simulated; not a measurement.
{"formula": "C17H16O2S", "space_group": "P-1", "property": "band gap", "method": {"name": "HSE06, without phonons or spin–orbit coupling, but for the values that name the coupling", "program": "dft", "known_error": ""}, "notes": ["HSE06's band edges were sought on its k-mesh, at points where the ground state's bands lie at or near their edges, and where its own levels pointed to a narrower gap. So a place that symmetry doesn't fix is usually taken from those bands, and is only rough.", "Coordinates of k are in the reciprocal axes of the conventional cell."], "values": {"band_gap_eV": 3.87, "gap_type": "indirect, but nearly direct", "valence_top_at": "zone-boundary point k = (0, 0, 0.5)", "conduction_bottom_at": "near k = (0.17, 0.38, 0.25)", "least_direct_gap_eV": 3.88, "least_direct_gap_at": "near k = (0.17, 0.29, 0.25)", "band_gap_with_spin_orbit_eV": 3.87}, "structure": {"cell": {"a": 7.583, "b": 8.841, "c": 10.833, "alpha": 107.89, "beta": 104.08, "gamma": 95.67}, "sites": [["C", "2i", 0.0189, 0.0307, 0.3544], ["C", "2i", 0.0051, 0.8232, 0.6644], ["C", "2i", 0.1259, 0.3972, 0.6897], ["C", "2i", 0.1454, 0.2963, 0.3596], ["C", "2i", 0.1975, 0.0048, 0.3996], ["C", "2i", 0.2126, 0.9323, 0.0246], ["C", "2i", 0.2079, 0.5402, 0.8141], ["C", "2i", 0.2385, 0.3882, 0.9844], ["C", "2i", 0.2522, 0.6995, 0.8307], ["C", "2i", 0.2543, 0.5259, 0.9481], ["C", "2i", 0.296, 0.4073, 0.121], ["C", "2i", 0.3228, 0.2681, 0.4025], ["C", "2i", 0.3269, 0.6799, 0.0463], ["C", "2i", 0.3279, 0.8047, 0.9784], ["C", "2i", 0.3489, 0.123, 0.4229], ["C", "2i", 0.3673, 0.5608, 0.219], ["C", "2i", 0.3841, 0.6987, 0.1826], ["H", "2i", 0.0876, 0.4281, 0.5986], ["H", "2i", 0.0704, 0.8739, 1.0062], ["H", "2i", 0.1012, 0.0594, 0.6646], ["H", "2i", 0.0032, 0.3315, 0.6998], ["H", "2i", 0.1249, 0.4101, 0.3458], ["H", "2i", 0.1844, 0.2689, 0.908], ["H", "2i", 0.2175, 0.8919, 0.416], ["H", "2i", 0.2246, 0.3151, 0.6783], ["H", "2i", 0.2106, 1.0166, 0.9689], ["H", "2i", 0.2716, 1.0005, 0.1325], ["H", "2i", 0.2871, 0.3021, 0.1521], ["H", "2i", 0.4129, 0.5731, 0.3253], ["H", "2i", 0.4424, 0.3577, 0.4189], ["H", "2i", 0.4431, 0.8174, 0.2585], ["H", "2i", 0.4704, 0.8662, 0.9992], ["H", "2i", 0.4886, 0.1022, 0.4543], ["O", "2i", 0.2472, 0.6638, 0.5813], ["O", "2i", 0.3594, 0.937, 0.7584], ["S", "2i", 0.2328, 0.7827, 0.7035]], "relaxed_in": "r²SCAN+rVV10", "starting_structure": "a measured one from the Crystallography Open Database"}, "ground_state": {"method": "r²SCAN+rVV10", "program": "dft", "energy_above_hull_meV_per_atom": 178, "band_gap_eV": 3.17, "magnetic_order": "none"}, "notes_on_the_results": {"notes": ["Spin–orbit coupling doesn't change the gap in r²SCAN on this structure, and so is taken not to change HSE06's.", "The remaining notes are on the crystal's structure and ground state.", "Its volume ends 8% smaller than in the measured structure from which it began. The calculation leaves out thermal and zero-point expansion."]}, "run_times": {"this_property": ["HSE06 single point with band energies (72 atoms, 12 k-points, bands at 8 k-points): 28 s on 32 vCPUs (AMD EPYC).", "r²SCAN single point, 2 runs (72 atoms): 17 s (18 k-points) and 41 s (80 k-points) on 16 vCPUs (Intel Xeon).", "r²SCAN single point with band energies, 2 runs (72 atoms, 18 k-points): 44 s (bands at 31 k-points) and 61 s (bands at 77 k-points) on 16 vCPUs (Intel Xeon).", "r²SCAN+SOC single point with band energies (72 atoms, 18 k-points, with a search for the band edges over many further k-points): 50 s on 16 vCPUs (Intel Xeon).", "Together these used 72 vCPU-minutes.", "Of these, the runs added for a study of the band edges with spin–orbit coupling (methods run: r²SCAN, r²SCAN+SOC) used 57 vCPU-minutes.", "A calculation may also rest on runs that weren't added for it."]}}